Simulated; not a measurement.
{"formula": "CaAg11Zn", "space_group": "C2/m", "property": "orbital make-up of the electronic states", "method": {"name": "r²SCAN, with Löwdin's projections of the states", "program": "our DFT code", "known_error": "In our tests on 61 crystals, our DFT code and VASP agreed within 0.05 eV on a centre and 1 point on a share nine times in ten, but another choice of orbitals often changes a share by 10 to 60% of itself, and typically moves a centre by 0.1 eV, or by 0.3 for an early metal's d and 0.7 for a metal's p."}, "notes": ["Our DFT code projects the states on free atoms' orbitals, made orthogonal by Löwdin's method, and our own script averages over energy, so counts and shares are approximate.", "A shell's centre is the mean energy of the middle 80% of its filled states, over all its element's atoms, and its marks are the means around their 10% and 90% points. Its count includes its share of the bonds, so a formally empty shell has one too.", "In our tests against measurement (in arXiv:1505.05245 and arXiv:2007.11150), r²SCAN put the d states of Zn and Cd 1.6 to 3.2 eV too high.", "Energies are from the Fermi level, and states are counted down to −12 eV, or −17 for Zn 3d. A shell may have gaps between its marks, so its centre is a mean and needn't be a level. Weight in a distant band can pull a mark far out, and the centre too.", "Densities of states are of both spins, and are converged to about 5%, except beside narrow peaks and in dips. Those at the Fermi level are averaged over about 0.1 eV, so beside a steep edge they take in its tail.", "The empty d shell of Ca is projected on for the shares, and not for the counts.", "The d shell of Ca is wide enough to take in part of the neighbours' states, so its weight at the Fermi level can be too high."], "caution": "Some of these results are doubtful; see the notes after them.", "structure": {"cell": {"a": 5.402, "b": 13.406, "c": 7.116, "beta": 110.1}, "sites": [["Ca", "2a", 0, 0, 0], ["Ag", "2c", 0, 0, 0.5], ["Ag", "4e", 0.25, 0.25, 0], ["Ag", "8j", 0.0968, 0.3932, 0.2212], ["Ag", "8j", 0.1655, 0.1757, 0.3533], ["Zn", "2d", 0, 0.5, 0.5]], "relaxed_in": "r²SCAN", "starting_structure": "a calculated one from the Alexandria database"}, "values": {"filled_shells": {"Ag 4d": {"electrons_per_atom": 9.9, "centre_eV": -4.84, "lower_mark_eV": -6.2, "upper_mark_eV": -3.6}, "Zn 3d": {"electrons_per_atom": 10.0, "centre_eV": -7.66, "lower_mark_eV": -7.8, "upper_mark_eV": -6.8}}, "states_at_the_fermi_level_per_eV_per_atom": 0.29, "mean_states_per_eV_per_atom_in_ranges_from_the_fermi_level": {"−1.5 to 0 eV": 0.27, "−0.3 to 0 eV": 0.29, "0 to 0.3 eV": 0.3, "0 to 1.5 eV": 0.33}, "shares_at_the_fermi_level_percent": {"Ag 4d": 11, "Ca 3d": 10, "the rest": 79}, "states_at_the_fermi_level_per_eV_per_atom_of_its_element": {"Ca 3d": 0.38, "Ag 4d": 0.039, "Zn 3d": 0.005}}, "ground_state": {"method": "r²SCAN", "program": "our DFT code", "energy_above_hull_meV_per_atom": 19, "magnetic_order": "none"}, "notes_on_the_results": {"notes": ["Within 1.5 eV of the Fermi level the density of states, per eV and atom and averaged over about 0.1 eV, is highest (0.37) at +0.85 eV. Within 1.5 eV of the Fermi level it is lowest (0.22) at the lower end of that range.", "The rest of the states lies in shells that aren't named, such as most elements' outer s, or in no orbital, as between the atoms. At the Fermi level it is so large that the named shells are a poor description. Most metals' empty p shells aren't projected on, so their neighbours' counts and shares take in part of that weight."]}, "run_times": {"this_property": ["Our DFT code, r²SCAN single point with density of states, 2 runs (13 atoms, 384 k-points, 1,960-point k-mesh for the density of states): 82 s to 1.9 min each on 16 vCPUs (AMD EPYC).", "Of these, the runs added for the analysis of the shells (methods run: r²SCAN) used 31 vCPU-minutes.", "Of these, the runs added for the analysis of the Fermi level (methods run: r²SCAN) used 22 vCPU-minutes.", "A calculation may also rest on runs that weren't added for it."]}}